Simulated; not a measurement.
{"formula": "PtGeS4", "space_group": "C2/m", "property": "orbital make-up of the electronic states", "method": {"name": "r²SCAN+rVV10, with Löwdin's projections of the states", "program": "our DFT code", "known_error": "In our tests on 61 crystals, our DFT code and VASP agreed within 0.05 eV on a centre and 1 point on a share nine times in ten, but another choice of orbitals often changes a share by 10 to 60% of itself, and typically moves a centre by 0.1 eV, or by 0.3 for an early metal's d and 0.7 for a metal's p."}, "notes": ["Our DFT code projects the states on free atoms' orbitals, made orthogonal by Löwdin's method, and our own script averages over energy, so counts and shares are approximate.", "A shell's centre is the mean energy of the middle 80% of its filled states, over all its element's atoms, and its marks are the means around their 10% and 90% points. Its count includes its share of the bonds, so a formally empty shell has one too.", "Energies are from the valence-band top, and states are counted down to −12 eV, or −17 for Ge 4s, Ge 4p and S 3p. A shell may have gaps between its marks, so its centre is a mean and needn't be a level. Weight in a distant band can pull a mark far out, and the centre too.", "The shares of the highest filled and the lowest empty state are means over any states that are degenerate with them. Those within 0.3 eV can differ, since a flatter band nearby can outweigh that state.", "The rest of the states lies in shells that aren't named, such as most elements' outer s, or in no orbital, as between the atoms. Most metals' empty p shells aren't projected on, so their neighbours' counts and shares take in part of that weight.", "These states are calculated without spin–orbit coupling, which would split Pt 5d.", "The remaining notes are on the crystal's structure and ground state.", "The gap in r²SCAN+rVV10 is typically 20 to 30% too narrow, by our tests."], "values": {"filled_shells": {"Pt 5d": {"electrons_per_atom": 8.2, "centre_eV": -4.16, "lower_mark_eV": -6.1, "upper_mark_eV": -1.6}, "Ge 4s": {"electrons_per_atom": 1.3, "centre_eV": -9.16, "lower_mark_eV": -14.8, "upper_mark_eV": -4.5}, "Ge 4p": {"electrons_per_atom": 2.2, "centre_eV": null, "lower_mark_eV": null, "upper_mark_eV": -1.8}, "S 3p": {"electrons_per_atom": 4.4, "centre_eV": -2.97, "lower_mark_eV": -6.4, "upper_mark_eV": -0.6}}, "shares_within_0.3_eV_of_the_valence_band_top_percent": {"S 3p": 90, "Pt 5d": 7, "Ge 4p": 1, "the rest": 2}, "shares_within_0.3_eV_of_the_conduction_band_bottom_percent": {"S 3p": 59, "Pt 5d": 28, "Ge 4s": 3, "Ge 4p": 1, "the rest": 9}, "shares_of_the_highest_filled_state_percent": {"S 3p": 86, "Pt 5d": 12, "the rest": 2}, "shares_of_the_lowest_empty_state_percent": {"S 3p": 57, "Pt 5d": 30, "Ge 4s": 3, "Ge 4p": 1, "the rest": 10}}, "structure": {"cell": {"a": 11.443, "b": 3.477, "c": 5.988, "beta": 100.33}, "sites": [["Pt", "2a", 0, 0, 0], ["Ge", "2d", 0, 0.5, 0.5], ["S", "4i", 0.1191, 0, 0.3687], ["S", "4i", 0.3859, 0, 0.1257]], "relaxed_in": "r²SCAN+rVV10", "starting_structure": "a calculated one from the Alexandria database"}, "ground_state": {"method": "r²SCAN+rVV10", "program": "our DFT code", "energy_above_hull_meV_per_atom": 12, "magnetic_order": "none"}, "notes_on_the_results": {"notes": ["Part of Ge 4p lies far down, among the s bands, which pull its lower mark down to −13.6 eV, and can pull its centre too, which comes out at −6.52 eV, so neither is given as a value."]}, "run_times": {"this_property": ["Our DFT code, r²SCAN+rVV10 single point with density of states (6 atoms, 320 k-points, 2,890-point k-mesh for the density of states): 17 s on 16 vCPUs (AMD EPYC)."]}}